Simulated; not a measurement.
{"formula": "Hf4CuIn", "space_group": "P4/mmm", "property": "optical response and colour of a metal", "method": {"name": "r²SCAN", "program": "dft", "known_error": "In our tests on 21 metals, its reflectance near 633 nm missed the measured one by 4 percentage points in the median, but by 19 to 28 in copper, TiN and AuAl₂, and in an earlier test by 38 in VN."}, "notes": ["The spectrum is that of independent particles, without local fields or spin–orbit coupling. The free electrons' damping isn't calculated, but taken as 0.1 eV. The transitions between bands are smeared by 0.1 eV, and their lifetimes, which would smooth peaks and dips, are left out.", "A reflectance is a flat surface's at normal incidence, and the colour is that of its mirror reflection in daylight. They and ε are means over polarisations. The film is free-standing and has that mean ε, and the sunlight is AM1.5G. The sphere is far smaller than the wavelength, and a value for a range is a mean over photon energy. The dip is the lowest clear local minimum from 390 to 750 nm, and its place is only rough.", "The lowest plasmon is taken as the first energy at which ε₁ rises through zero with an ε₂ under 2, or under 5 if that zero is sharp. The strongest peak of energy loss can lie far higher. Over 8 eV ε₁ often grazes zero, so the plasmon can be many eV wide, and another zero could have counted. Its energy hasn't been tested against measurement."], "values": {"unscreened_plasma_energy_of_free_electrons_eV": 3.42, "least_unscreened_plasma_energy_over_polarisations_eV": 2.64, "polarisation_of_plasmon_and_onset": "across c", "lowest_plasmon_eV": 15.66, "interband_onset_eV": null, "reflectance_percent": {"450 nm": 54, "550 nm": 55, "633 nm": 53, "650 nm": 52}, "permittivity_at_633_nm": {"ε1": 8.0, "ε2": 25}, "dip_in_reflectance": {"wavelength_nm": 690, "reflectance_percent": 50}, "interband_ε2": {"0.5 eV": 44, "0.75 eV": 25, "1 eV": 35, "1.25 eV": 30, "1.5 eV": 25, "2 eV": 26, "3 eV": 15, "5 eV": 9.9}, "colour_CIELAB": {"L*": 79, "a*": -1, "b*": 1, "C*": 1}, "sunlight_absorbed_by_an_opaque_piece_percent": 45, "daylight_through_a_10_nm_film_percent": 19, "width_of_hyperbolic_range_eV": 0.0, "absorption_of_a_small_sphere_in_water_um2_per_um3": {"400 to 700 nm": 13, "700 to 1350 nm": 4.7}, "mean_interband_ε2_from_800_to_2500_nm": 30}, "structure": {"cell": {"a": 3.125, "c": 12.484}, "sites": [["Hf", "2g", 0, 0, 0.313], ["Hf", "2h", 0.5, 0.5, 0.1409], ["Cu", "1a", 0, 0, 0], ["In", "1d", 0.5, 0.5, 0.5]], "relaxed_in": "r²SCAN", "starting_structure": "a calculated one from the Alexandria database"}, "ground_state": {"method": "r²SCAN", "program": "dft", "energy_above_hull_meV_per_atom": 3, "magnetic_order": "none"}, "notes_on_the_results": {"notes": ["The free electrons' plasma energy is 3.42 eV (3.7 across c and 2.6 along c). The plasmon is given for light polarised across c, where the crystal conducts best. That polarisation's ε₁ first rises through zero at 0.76 eV, but with an ε₂ of 23 that is too damped to count as a plasmon. The lowest zero that is sharp, or has little loss, is the plasmon at 15.66 eV.", "Up to 8 eV, the mean ε₂ of the transitions between bands has a local peak of 35 at 1.1 eV. For light polarised across c, the ε₂ of the transitions between bands is already over 1 at 0.3 eV, the lowest energy that is looked at, so no onset is given. A clear window, in which it stays under 1 just above the plasmon, is looked for only where the plasmon lies under 5 eV.", "At 633 nm, depending on the polarisation, it reflects 51% across c and 58% along c, a contrast of 6 points by the unrounded values.", "The absorption of a small sphere of it in water has no strong, clear peak between 0.5 and 5 eV, but rises to 53 μm² per μm³ by 5 eV. The sphere's plasmon needs ε₁ near −3.5 and a small ε₂.", "From 2.08 eV to 3.27 eV, ε₁ is negative for one polarisation and positive for another, and that is the widest of several such stretches. But to count as hyperbolic it has to be larger in size than ε₂ in both, and no such range is 0.05 eV wide. Within that stretch it comes nearest at 3.04 eV, where ε is 3.3 + 18i across c and −3.4 + 10i along c."]}, "run_times": {"this_property": ["r²SCAN single point with independent-particle optics (6 atoms, 484 k-points, 242-point k-mesh for the optics, 125 bands, k·p interpolation between the k-points): 86 s on 4 vCPUs (AMD EPYC)."]}}